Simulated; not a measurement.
{"formula": "PuNi4Au", "space_group": "F-43m", "property": "Bader charges", "method": {"name": "r²SCAN, with Bader's analysis of the density", "program": "our DFT code", "known_error": "In our tests on over 100 crystals, our DFT code's and VASP's mean charges of an element differed by 0.01 e in the median, and by about 0.3 e at most, in perchlorates, where our DFT code's match a calculation with all the electrons."}, "notes": ["A Bader charge is not an oxidation state: in a salt it's usually smaller, and in an alloy it also counts how the atoms share the space.", "Our own script averages the atoms' charges, and gives any maximum of the density on a bond between two like atoms of a non-metal or metalloid to those atoms.", "Electrons between the atoms, as in an electride, count as an atom's unless the density has a maximum there.", "The values leave out spin–orbit coupling.", "The remaining notes are on the crystal's structure and ground state.", "A partly filled 5f shell has several states in r²SCAN, and a calculation can end in one that is up to 0.1 eV per atom above the lowest, with another gap and another ranking of the magnetic orders. In our tests, r²SCAN's volumes for metals with moments on plutonium ran from 6% too small to 10% too large.", "The ground state's moments on plutonium are the spins alone, without the orbital moments that spin–orbit coupling brings. The real moments on plutonium, and their order, may be quite different, and in many such metals they vanish.", "DFT can miss strong correlation in the 5f bands of plutonium, so the real states at the Fermi level may be quite different.", "r²SCAN can give a metal moments that are too large, or that the real one lacks, and can choose the wrong order."], "caution": "The crystal's structure or ground state is in some doubt; see the notes after the results.", "values": {"mean_charges_e": {"Pu": 1.39, "Ni": -0.19, "Au": -0.64}, "mean_basin_volumes_Å3": {"Pu": 17.3, "Ni": 11.9, "Au": 19.0}}, "structure": {"cell": {"a": 6.948}, "sites": [["Pu", "4a", 0, 0, 0], ["Ni", "16e", 0.6243, 0.6243, 0.6243], ["Au", "4c", 0.25, 0.25, 0.25]], "relaxed_in": "r²SCAN", "starting_structure": "a calculated one from the Alexandria database"}, "ground_state": {"method": "r²SCAN", "program": "our DFT code", "energy_above_hull_meV_per_atom": 8, "magnetic_order": "ferrimagnetic"}, "notes_on_the_results": {"notes": ["The remaining notes are on the crystal's structure and ground state.", "Spin–orbit coupling takes the ground state's density of states at the Fermi level from 0.54 to 0.71 per eV per atom. So large a change may come from a sharp peak, and is then unreliable."]}, "run_times": {"this_property": ["Our DFT code, r²SCAN single point with Bader charges (24 atoms, 245 k-points, spin-polarised): 4.3 min on 16 vCPUs (Intel Xeon)."]}}